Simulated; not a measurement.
{"molecule": "GeCl(OMe)", "what": "The cross section and rate for the ionisation of chloro(methoxo)germanium by electrons, with its polarisability, in the gas", "formula": "CH3ClGeO", "ligands": {"OMe": "methoxo"}, "about": "Each species is calculated as one molecule in vacuum, in its lowest form found. Molecules are chosen to fill series, and some have never been made.", "series": ["The ions of MCl(OMe), in the gas", "The ions of Ge(OMe)X, in the gas", "The ions of GeClX, in the gas", "The ions of GeClₙ(OMe), in the gas", "The ions of GeCl₂₋ₙ(OMe)ₙ, in the gas"], "method": {"structure": "The lowest form found of the neutral, a singlet, from starts that the learned potential OrbMol-v2 proposed. It was relaxed in ωB97X-D3(BJ), in PySCF.", "cross_section": "The binary-encounter-Bethe (BEB) model of Kim and Rudd (Phys. Rev. A 50, 3954), a formula with no fitted constant, on the binding and kinetic energies of Hartree–Fock orbitals from PySCF 2.15.1. Those are in def2-TZVP. The level with the largest share (94%) of the orbital that ωB97X-D3(BJ)'s ion lacks is moved to ωB97M-V's vertical ionisation energy, as is any that lies above that, and the others keep Hartree–Fock's energies, which are often too deep. The rates depend strongly on those levels, so they're rougher than the peak. It's the total over all the ions that a collision gives, but leaves out excitation followed by autoionisation. Orbitals of like energies are listed together. Atoms beyond Ne have that basis uncontracted, and SBKJC core potentials, after Huo and Kim (Chem. Phys. Lett. 319, 576). Ionisation from those cores is left out.", "on_G₀W₀'s_levels": "The same sum, on ωB97X-D3(BJ)'s orbitals in that basis, with their binding energies from PySCF's G₀W₀ (density-fitted, by analytic continuation), and with no level moved. Each estimates a band of the photoelectron spectrum, without spin–orbit coupling, though beyond about 20 eV a real band often breaks up into satellites. Levels that DFT puts deeper than 40 eV only keep DFT's energies, and are marked so. A level's make-up is Löwdin's, in the free atoms' orbitals.", "dipole_and_polarisability": "ωB97M-V without its VV10 term, in PySCF, with all electrons in x2c-TZVPPall and diffuse functions. The polarisability is the electronic part alone, from the dipole in small static fields."}, "checks_against_measurements": ["On 13 measured peak cross sections of main-group molecules (etchants, CO2 and halides of Si, Ga, Ge and Sn), BEB on Hartree–Fock's levels is off by a mean of 1.54 Å² (20.6%), and it misses the limits that were set beforehand (20% in values, 50% in their differences, and 85% of those with the right sign). Its mean signed error is -9.8%, and its largest is 3.71 Å². Its differences between related molecules are 38% off, and 10 of the 11 that are clearly not zero have the right sign. On those 13, BEB on G₀W₀'s levels is off by 22.7%, and misses the limits too. On 7 more (alcohols, oxides of nitrogen and C2H2), which are too few to judge, the two are off by 12.5% and 20.6%, or 16.1% and 19.5% with a rough value for SiMe4.", "The rates, and the cross sections away from the peak, aren't checked.", "On 240 measured photoelectron bands up to 20 eV, of 50 small closed-shell molecules with no metal (matched in order), G₀W₀ is off by a mean of 0.24 eV (1.6%) and at most 1.0 eV, which passes the limit of 3% that was set beforehand. On 58 measured first bands of closed shells, many with heavy atoms, G₀W₀ is off by a mean of 0.15 eV (1.3%) and at most 0.5 eV, which passes the limit of 3% that was set beforehand. Radicals' aren't checked.", "On 16 measured polarisabilities (of hydrides, halides, three metallocenes and OsO4), ωB97M-V is off by a mean of 0.31 Å³ (3.6%), which passes the limit of 6% that was set beforehand, as do its trends. It had no case like this one, so this counts as unchecked."], "vertical_ionisation_energy_eV": {"ωB97M-V": 10.34, "PBE0-D3(BJ)": 10.18, "r²SCAN-D4": 10.09, "B2GP-PLYP-D3(BJ)": 10.28, "CCSD(T)": 10.38}, "Hartree–Fock_orbitals_[binding_eV,kinetic_eV,electrons]": [[10.5, 20.8, 2, "moved to the ionisation energy"], [12.2, 36.1, 2], [12.4, 25.4, 2], [12.7, 44.6, 2], [12.8, 35.3, 2], [15.6, 28.0, 2], [17.0, 36.1, 4], [19.1, 34.0, 2], [25.3, 40.7, 2], [29.1, 14.3, 2], [36.5, 69.1, 2], [306.8, 436.0, 2], [559.5, 794.4, 2]], "BEB_cross_section_Å²": {"12 eV": 0.259, "15 eV": 1.45, "20 eV": 3.76, "30 eV": 7.13, "50 eV": 9.88, "70 eV": 10.4, "100 eV": 10.1, "200 eV": 8.0, "500 eV": 4.67, "1000 eV": 2.82}, "its_peak": {"eV": 73, "Å²": 10.5}, "BEB_rate_coefficient_for_Maxwellian_electrons_m³_per_s": {"kT = 2 eV": {"value": 2.1e-16, "with_the_methods'_highest_and_lowest_ionisation_energies": [2.1e-16, 2.3e-16]}, "kT = 3 eV": {"value": 1.9e-15, "with_the_methods'_highest_and_lowest_ionisation_energies": [1.9e-15, 2e-15]}, "kT = 5 eV": {"value": 1.3e-14, "with_the_methods'_highest_and_lowest_ionisation_energies": [1.3e-14, 1.4e-14]}, "kT = 10 eV": {"value": 7.1e-14, "with_the_methods'_highest_and_lowest_ionisation_energies": [7.1e-14, 7.3e-14]}}, "on_G₀W₀'s_levels": {"G₀W₀_levels_[binding_eV,kinetic_eV,electrons,make-up]": [[10.4, 23.2, 2, "34% Cl 3p, 30% Ge 4s"], [11.2, 45.5, 2, "51% O 2p, 28% Cl 3p"], [11.5, 45.8, 2, "48% O 2p, 37% Cl 3p"], [11.9, 27.6, 4, "64% Cl 3p"], [14.7, 30.8, 2, "35% Cl 3p"], [15.7, 34.2, 4, "44% C 2p, 26% O 2p"], [17.6, 32.5, 2, "30% O 2p, 27% Ge 4s"], [22.6, 41.9, 2, "36% C 2s, 28% H 1s"], [24.5, 14.4, 2, "85% Cl 3s"], [31.0, 69.1, 2, "66% O 2s"], [280.8, 435.6, 2, "99% C 1s", "DFT's"], [523.2, 793.8, 2, "100% O 1s", "DFT's"]], "BEB_cross_section_Å²": {"12 eV": 0.362, "15 eV": 1.86, "20 eV": 4.55, "30 eV": 8.26, "50 eV": 11.2, "70 eV": 11.7, "100 eV": 11.3, "200 eV": 8.82, "500 eV": 5.11, "1000 eV": 3.08}, "its_peak": {"eV": 71, "Å²": 11.7}, "BEB_rate_coefficient_for_Maxwellian_electrons_m³_per_s": {"kT = 2 eV": 2.7e-16, "kT = 3 eV": 2.4e-15, "kT = 5 eV": 1.6e-14, "kT = 10 eV": 8.3e-14}, "agreement": "Its first level, at 10.41 eV, is 1% above ωB97M-V's vertical ionisation energy. Its peak is 12% above that on Hartree–Fock's levels, and its rate at kT = 3 eV is 26% above theirs."}, "in_ωB97M-V": {"dipole_moment_D": 1.26, "mean_polarisability_Å³": 9.35}, "atoms_in_ωB97X-D3(BJ)_Å": "Ge 0.000 0.000 0.000; Cl 1.425 -1.548 -0.669; C 2.480 1.513 0.109; O 1.076 1.366 0.260; H 2.924 0.655 -0.400; H 2.674 2.419 -0.470; H 2.937 1.621 1.096", "run_times": ["ωB97X-D3(BJ) relaxations of a neutral species, with its vibrations, and its single points in four functionals and with spin–orbit coupling, and its ions at that structure, its Hartree–Fock orbitals and its dipole in small fields, in PySCF (7 atoms): 596 s on 4 vCPUs (AMD EPYC).", "ωB97X-D3(BJ) single points of a neutral and its cation, with the neutral's Hartree–Fock orbitals and G0W0 levels, in PySCF (7 atoms): 71 s on 4 vCPUs (Intel Xeon)."]}